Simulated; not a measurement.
{"subject": "A step of wet etching: the Ge–Ge bond of GeH(GeH₃)(OH)–GeH₃, attacked in water by HF₂⁻ with NH₄⁺, with 3 further water molecules", "context": "The cluster is a free molecule that stands for one site of germanium, with no lattice to hold it. The etchant is met in buffered HF. Clusters and etchants are crossed systematically, so this needn't be a workable etch, and one step's rate isn't a film's etch rate.", "cluster_smiles": "[OH][GeH:1]([GeH3])[GeH3:2]", "etchant_smiles": "[F-:3].F.[NH4+]", "numbered_atoms": "1 is the centre, 2 leaves it, and 3 or an atom like it attacks. Protons on N, O, S and halogens are free to move, so the names are of the starting forms.", "total_charge": 0, "method": {"search": "A learned potential (OrbMol-v2), with a correction for the solvent that we fitted to DFT, searched at random for the complexes, intermediates and saddles, with protons passing directly or by way of the other molecules. It kept only paths on which the named etchant breaks the named bond, though a water may bind the centre too, and which leave the cluster's other bonds whole. So an attack by another of the molecules, on another bond or on a capping group may be faster. Most of that search ran on a quicker network that we taught to copy the potential, which then refined the lowest. All structures are closed shells, so no path by way of radicals, or of the solid's own electrons and holes, was searched.", "structures_and_vibrations": "B3LYP-D4 in PySCF, in a C-PCM continuum of water with SMD's radii (but at least 2 Å for metals), then converged the lowest candidates, followed each saddle downhill to both its ends by relaxations in short steps, and gave the vibrations, by differences of its forces. Its basis is def2-SVP on H to F, and def2-TZVP on heavier atoms without the main groups' f functions, with diffuse functions on N, chalcogens and halogens. Every structure, vibration and energy here is from DFT or beyond. ", "energies": "Final energies are single points by PySCF, in the def2-TZVPD basis with density fitting, in SMD's continuum of water at 25 °C, with SMD18's radii for Br and I and at least 2 Å for each metal. Elements past Kr have def2's scalar-relativistic core potentials, and there is no other relativity, no spin–orbit coupling and no counterpoise correction. The second continuum is C-PCM, with 1.2 times the van der Waals radii (1.32 Å for H, and at least 2.4 Å for metals) and no surface tensions. The values in a vacuum are on the same structures. There most ions with two or more negative charges don't bind their last electrons, which only the basis holds in. CCSD(T) is a composite estimate of its basis limit in a vacuum, with ωB97M-V's solvation energy added: Hartree–Fock in quadruple zeta, MP2's correlation extrapolated from triple and quadruple zeta (both by PySCF), and Psi4's DLPNO-CCSD(T) less its local MP2 in triple zeta, with its normal cut-offs, but for a tight one on pairs and looser ones on triples. The bases are jun-cc-pV(n+d)Z for H, B to F and Al to Cl, cc-pwCVnZ for the d block, and aug-cc-pwCVnZ less its highest diffuse shell for the heavier p block, with core potentials from Cu on. The d block's outer cores and the heavier p block's d shells are correlated, and other cores are frozen. On 14 small reactions of ours, the local approximation was 0.014 eV (0.6% of their mean size) from canonical CCSD(T) on average, and at most 0.04 eV (3%), and bound every complex a little too weakly.", "charges_and_bond_orders": "Charges, Wiberg's bond orders (both in intrinsic atomic orbitals) and frontier levels are ωB97M-V's in SMD. Atoms are numbered by their lines in that point's own structure, and angles are in degrees.", "free_energies": "A free energy adds to each method's energy the zero-point and thermal terms of a rigid rotor and harmonic oscillator, with Grimme's free-rotor entropy for soft modes, at 1 mol/L. Each state is the lowest arrangement that was found for it, with no symmetry number or entropy of conformers, so values are for one bond. Changes of conformer and of hydrogen bonds, the moves of protons away from an intermediate's centre or within the reactants' and products' complexes, and a metal's uptake of water are all taken to be fast.", "barriers_and_rates": "The barrier is the largest rise in free energy along the path, from the separate reactants, their complex, or any intermediate that is reached before that rise's top. B3LYP-D4, with estimated thermal terms, judges which minima off the path are so reached. But where such a minimum seemed deep enough to raise the barrier, and its way in lay within about 30 kJ/mol of that top, ωB97M-V at 25 °C settles it for all methods. Every method's barrier is along the path that is lowest by ωB97M-V, which needn't be its own lowest. Rates are Eyring's, with no tunnelling or recrossing. The continuum is that of pure water at 25 °C at every temperature, which is a rough stand-in for a hot or concentrated bath, and its own entropy is counted in the energy. Bringing molecules together costs a gas's entropy here, so a barrier from the separate reactants probably grows too fast with temperature, by roughly 15 kJ/mol in 100 K, and these rates give no reliable activation energy."}, "known_errors": "These calculations missed their check against measurements, in every method. On 31 measured rates of molecules in water, ωB97M-V's barriers are 13 kJ/mol (17%) off on average, which is over a hundredfold in rate. It orders 49 of 53 clearly different pairs of molecules' rates rightly, but its differences are about as far off as the measured ones are large. Against 19 etch rates of Si, Ge and their compounds, each taken as one site's barrier, it's 27 kJ/mol (30%) off, and orders only 16 of 21 clear pairs rightly, so it doesn't predict selectivities. Its 22 activation energies are 30 kJ/mol (51%) too low on average. No molecule tested an oxidation, fluoride's attack on Si, or any bond of Si or Ge but Si–O, and nothing tested HfO₂, ZrO₂, a low-k film or any III–V compound but AlN. For bonds of Ge, ωB97M-V rightly makes SiGe slower than Si in TMAH, but with a barrier 40 kJ/mol (46%) too high. That of Ge in H₂O₂ is 57 (83%) too high, which wrongly makes it slower than Si there, though it really etches far faster. In our own tests, three new searches in place of the one, with an earlier and less thorough way of following them up, moved 102 barriers by 4 kJ/mol (6%) on average, 13 of them by over 10, and by at most 26. Converging and vibrating the structures again in a triple-zeta basis on every atom moved 21 smaller cases' barriers by 1.2 kJ/mol (1.4%) on average, and by at most 4. The forces leave out the grid's response. Adding it, on a finer grid, moved 34 structures' free energies by 0.3 kJ/mol on average (0.4% of a typical barrier), and by at most 3.", "separate_reactants": {"about": "The zero of every level is the cluster alone at 1 mol/L, and the etchant together with its waters at 1 mol/L, each in the continuum. That leaves out the coming together of HF₂⁻ and NH₄⁺ from a dilute bath, whose free energy is +11 kJ/mol by ωB97M-V at 1 mol/L, from three waters round each.", "cluster": {"centre": "Ge2", "centre's_charge": 0.59, "centre's_neighbours": [{"atoms": "Ge2–Ge4", "group": "GeH₃, which leaves", "length_ang": 2.443, "bond_order": 0.96, "charge": 0.25}, {"atoms": "Ge2–O1", "group": "OH", "length_ang": 1.845, "bond_order": 0.73, "charge": -0.89, "hydrogen_bonds_accepted": 0, "angle_from_the_leaving_atom": 108}, {"atoms": "Ge2–Ge3", "group": "GeH₃", "length_ang": 2.444, "bond_order": 0.96, "charge": 0.25, "angle_from_the_leaving_atom": 114}, {"atoms": "Ge2–H6", "group": "H", "length_ang": 1.544, "bond_order": 0.95, "charge": -0.09, "angle_from_the_leaving_atom": 112}], "highest_filled_eV": -9.004, "lowest_empty_eV": 1.026}, "etchant_with_its_waters": {"molecules": "HF₂⁻ + NH₄⁺ + 3 H₂O", "highest_filled_eV": -11.541}}, "mechanism": "direct: no adduct of the new group was found to lie on the path", "lowest_path_found": [{"point": "the reactants' complex", "molecules": "Ge₃H₈O + HF₂⁻ + NH₄⁺ + 3 H₂O", "free_energy_at_25_C_kJ_per_mol": {"ωB97M-V": 23.5, "PBE0-D3(BJ)": 16.6, "r²SCAN-D4": 20.4, "LC-ωPBE-D3(BJ)": 19.7, "ωB97M-V in C-PCM": 32.2}, "energy_without_thermal_terms_by_ωB97M-V_kJ_per_mol": -36.6, "centre": "Ge2", "centre's_charge": 0.57, "centre's_neighbours": [{"atoms": "Ge2–Ge4", "group": "GeH₃, which leaves", "length_ang": 2.444, "bond_order": 0.97, "charge": 0.26}, {"atoms": "Ge2–O1", "group": "OH", "length_ang": 1.844, "bond_order": 0.73, "charge": -0.85, "hydrogen_bonds_accepted": 1, "angle_from_the_leaving_atom": 108}, {"atoms": "Ge2–Ge3", "group": "GeH₃", "length_ang": 2.445, "bond_order": 0.96, "charge": 0.25, "angle_from_the_leaving_atom": 115}, {"atoms": "Ge2–H12", "group": "H", "length_ang": 1.547, "bond_order": 0.94, "charge": -0.09, "angle_from_the_leaving_atom": 111}]}, {"point": "saddle 1", "what": "Between the two ends of its descents, Ge2–F6 forms, Ge2–Ge4 breaks and H19 moves from F5 to Ge4.", "unstable_mode_per_cm": "78i", "that_mode_mostly_changes": ["Ge2–Ge4", "Ge4–H19"], "free_energy_at_25_C_kJ_per_mol": {"ωB97M-V": 137.0, "PBE0-D3(BJ)": 139.2, "r²SCAN-D4": 132.9, "LC-ωPBE-D3(BJ)": 153.1, "ωB97M-V in C-PCM": 138.8}, "energy_without_thermal_terms_by_ωB97M-V_kJ_per_mol": 82.2, "centre": "Ge2", "centre's_charge": 0.88, "centre's_neighbours": [{"atoms": "Ge2–Ge4", "group": "GeH₃, which leaves", "length_ang": 2.918, "bond_order": 0.46, "charge": -0.19}, {"atoms": "Ge2–O1", "group": "OH", "length_ang": 1.839, "bond_order": 0.71, "charge": -0.83, "hydrogen_bonds_accepted": 1, "angle_from_the_leaving_atom": 82}, {"atoms": "Ge2–Ge3", "group": "GeH₃", "length_ang": 2.434, "bond_order": 0.94, "charge": 0.3, "angle_from_the_leaving_atom": 90}, {"atoms": "Ge2–F6", "group": "F", "length_ang": 1.951, "bond_order": 0.39, "charge": -0.65, "hydrogen_bonds_accepted": 1, "angle_from_the_leaving_atom": 170}, {"atoms": "Ge2–H12", "group": "H", "length_ang": 1.529, "bond_order": 0.91, "charge": -0.09, "angle_from_the_leaving_atom": 93}], "other_changing_bonds": [{"atoms": "Ge4–H19", "length_ang": 2.278, "bond_order": 0.12}, {"atoms": "F5–H19", "length_ang": 0.968, "bond_order": 0.66}]}, {"point": "the products' complex", "molecules": "Ge₂H₅OF₂⁻ + GeH₄ + NH₄⁺ + 3 H₂O", "free_energy_at_25_C_kJ_per_mol": {"ωB97M-V": 1.5, "PBE0-D3(BJ)": 21.9, "r²SCAN-D4": 5.4, "LC-ωPBE-D3(BJ)": 9.5, "ωB97M-V in C-PCM": 8.6}, "energy_without_thermal_terms_by_ωB97M-V_kJ_per_mol": -56.4, "centre": "Ge2", "centre's_charge": 1.11, "centre's_neighbours": [{"atoms": "Ge2–Ge4", "group": "GeH₄, which leaves", "length_ang": 5.403, "bond_order": 0, "charge": 0.39}, {"atoms": "Ge2–O1", "group": "OH", "length_ang": 1.835, "bond_order": 0.69, "charge": -0.84, "hydrogen_bonds_accepted": 1}, {"atoms": "Ge2–Ge3", "group": "GeH₃", "length_ang": 2.437, "bond_order": 0.93, "charge": 0.23}, {"atoms": "Ge2–F5", "group": "F", "length_ang": 1.98, "bond_order": 0.38, "charge": -0.66, "hydrogen_bonds_accepted": 1}, {"atoms": "Ge2–F6", "group": "F", "length_ang": 1.958, "bond_order": 0.39, "charge": -0.65, "hydrogen_bonds_accepted": 1}, {"atoms": "Ge2–H12", "group": "H", "length_ang": 1.537, "bond_order": 0.9, "charge": -0.12}], "imaginary_modes_counted_as_real_per_cm": ["62i", "13i"]}], "barrier": {"at_25_C_kJ_per_mol": {"ωB97M-V": 137.0, "PBE0-D3(BJ)": 139.2, "r²SCAN-D4": 132.9, "LC-ωPBE-D3(BJ)": 153.1, "ωB97M-V in C-PCM": 138.8}, "range_over_the_methods_kJ_per_mol": 20.2, "that_range_as_percent_of_ωB97M-V's_barrier": 15, "by_ωB97M-V_it_runs": "from the separate reactants to saddle 1", "its_parts_by_ωB97M-V_kJ_per_mol": {"energy_in_a_vacuum": 69.6, "the_continuum": 12.6, "zero_point_energy": 3.4, "thermal_enthalpy": 2.8, "minus_T_times_entropy": 48.6}, "the_same_rise_by_the_structures'_B3LYP-D4_kJ_per_mol": 154.9}, "rates": [{"celsius": 25, "barrier_by_ωB97M-V_kJ_per_mol": 137.0, "log10_of_the_rate_per_second_with_1_mol_per_L_of_etchant_with_its_parts_together": {"ωB97M-V": -11.2, "PBE0-D3(BJ)": -11.6, "r²SCAN-D4": -10.5, "LC-ωPBE-D3(BJ)": -14.0, "ωB97M-V in C-PCM": -11.5}}, {"celsius": 80, "barrier_by_ωB97M-V_kJ_per_mol": 146.5, "log10_of_the_rate_per_second_with_1_mol_per_L_of_etchant_with_its_parts_together": {"ωB97M-V": -8.8, "PBE0-D3(BJ)": -9.1, "r²SCAN-D4": -8.2, "LC-ωPBE-D3(BJ)": -11.2, "ωB97M-V in C-PCM": -9.1}}], "other_minima": [{"point": "intermediate 1", "what": "an adduct", "molecules": "Ge₃H₉OF + F⁻ + NH₄⁺ + 3 H₂O", "free_energy_at_25_C_kJ_per_mol": {"ωB97M-V": 20.5, "PBE0-D3(BJ)": 27.1, "r²SCAN-D4": 21.6, "LC-ωPBE-D3(BJ)": 23.7, "ωB97M-V in C-PCM": 24.5}, "energy_without_thermal_terms_by_ωB97M-V_kJ_per_mol": -47.6, "centre": "Ge2", "centre's_charge": 0.58, "centre's_neighbours": [{"atoms": "Ge2–Ge4", "group": "GeH₃, which leaves", "length_ang": 2.441, "bond_order": 0.97, "charge": 0.26}, {"atoms": "Ge2–O1", "group": "OH₂", "length_ang": 2.325, "bond_order": 0.25, "charge": -0.77, "hydrogen_bonds_accepted": 0, "angle_from_the_leaving_atom": 89}, {"atoms": "Ge2–Ge3", "group": "GeH₃", "length_ang": 2.433, "bond_order": 0.97, "charge": 0.29, "angle_from_the_leaving_atom": 119}, {"atoms": "Ge2–F6", "group": "F", "length_ang": 1.945, "bond_order": 0.41, "charge": -0.65, "hydrogen_bonds_accepted": 1, "angle_from_the_leaving_atom": 95}, {"atoms": "Ge2–H12", "group": "H", "length_ang": 1.536, "bond_order": 0.94, "charge": -0.09, "angle_from_the_leaving_atom": 120}]}], "net_reaction": {"about": "That bond's reaction with the neutral reagent, between separate molecules in the continuum with no explicit water, each at 1 mol/L but for water, which is pure. Against eight measured equilibria, ωB97M-V's net reactions are 28 kJ/mol (109%) too favourable for the four in which HF replaces a borate's OH, and 6 (47%) off on average for the rest. Against the NBS tables (Wagman et al., J. Phys. Chem. Ref. Data 11, Suppl. 2, 1982), ωB97M-V in SMD hydrates a lone HF 14 kJ/mol (43%) too weakly, and a water 4 kJ/mol (16%) too strongly, which by itself makes the side with HF too high.", "smiles": "F + [OH][GeH]([GeH3])[GeH3] >> [GeH4] + [OH][GeH]([F])[GeH3]", "free_energy_at_25_C_kJ_per_mol": {"ωB97M-V": -50.6, "PBE0-D3(BJ)": -35.5, "r²SCAN-D4": -49.3, "LC-ωPBE-D3(BJ)": -45.6, "CCSD(T)": -39.9, "ωB97M-V in C-PCM": -47.0}, "energy_without_thermal_terms_by_ωB97M-V_kJ_per_mol": -41.5}, "other_saddles_or_held_points": {"about": "These are the structures' own B3LYP-D4 energies, with no thermal terms, above the reactants' complex. None is on the paths above.", "list": [{"between": ["the reactants' complex", "intermediate 1"], "is_a_saddle": true, "energy_kJ_per_mol": 37.9, "changing_bonds_ang": ["O–H 1.49", "Ge–F 2.44", "F–H 1.19", "O–H 1.04", "O–H 1.17"]}, {"between": ["the reactants' complex", "an adduct"], "is_a_saddle": true, "energy_kJ_per_mol": 42.5, "changing_bonds_ang": ["O–H 1.30", "Ge–O 2.59", "O–H 1.13"]}, {"between": ["the reactants' complex", "an adduct"], "is_a_saddle": false, "energy_kJ_per_mol": 43.6, "changing_bonds_ang": ["Ge–F 3.37"]}, {"between": ["the reactants' complex", "an intermediate with the bond broken and a new group on the centre"], "is_a_saddle": false, "energy_kJ_per_mol": 128.1, "changing_bonds_ang": ["Ge–Ge 4.00"]}, {"between": ["an intermediate with the bond broken and a new group on the centre", "an adduct"], "is_a_saddle": false, "energy_kJ_per_mol": 129.8, "changing_bonds_ang": ["Ge–Ge 4.00"]}, {"between": ["intermediate 1", "an intermediate with the bond broken and a new group on the centre"], "is_a_saddle": false, "energy_kJ_per_mol": 137.9, "changing_bonds_ang": ["Ge–Ge 4.00"]}, {"between": ["the products' complex", "an adduct"], "is_a_saddle": true, "energy_kJ_per_mol": 166.0, "changing_bonds_ang": ["Ge–Ge 2.87", "Ge–H 2.33", "F–H 0.96"]}]}, "starts_in_the_search": 9389, "series": ["Ge(GeH₃)–GeH₃, with H or OH on the centre, in which what changes is the number of OH groups on the centre", "GeH(GeH₃)(OH)–GeH₃ with each etchant"], "structures_ang": {"the separate cluster": ["O 2.057 -0.289 0.924", "Ge 0.764 0.193 -0.300", "Ge -0.419 -1.825 -1.007", "Ge -0.672 1.883 0.724", "H 1.656 -0.690 1.712", "H 1.636 0.779 -1.431", "H -1.472 -1.474 -2.078", "H 0.562 -2.861 -1.594", "H -1.140 -2.458 0.201", "H -1.389 1.284 1.951", "H 0.155 3.101 1.184", "H -1.737 2.357 -0.285"], "the reactants' complex": ["O 0.173 -1.177 -1.447", "Ge 1.755 -1.613 -0.607", "Ge 1.259 -2.148 1.726", "Ge 3.335 0.222 -0.941", "F -3.725 2.055 -0.188", "F -2.409 2.539 -1.991", "N -2.152 0.452 1.406", "O 0.376 1.715 1.099", "O -1.990 -1.976 -0.047", "O -0.007 1.564 -1.608", "H 0.079 -0.197 -1.531", "H 2.198 -2.885 -1.366", "H 0.733 -0.911 2.479", "H 0.197 -3.264 1.817", "H 2.544 -2.637 2.426", "H 3.061 0.919 -2.289", "H 3.217 1.261 0.189", "H 4.774 -0.332 -0.949", "H -0.899 1.956 -1.804", "H -3.084 2.299 -1.081", "H -2.111 -0.485 0.943", "H -2.471 0.347 2.374", "H -2.811 1.063 0.878", "H 1.087 1.093 1.317", "H -1.203 0.888 1.391", "H -1.684 -2.705 0.513", "H -1.194 -1.725 -0.590", "H 0.335 1.711 0.112", "H 0.615 1.969 -2.231"], "saddle 1": ["O -0.939 0.857 1.690", "Ge 0.559 -0.059 1.144", "Ge 1.897 -1.283 2.766", "Ge -1.349 -2.264 1.037", "F 1.061 -2.689 -1.052", "F 1.569 1.604 1.294", "N 1.051 3.145 -0.897", "O -2.620 1.061 -0.474", "O 0.655 -0.717 -3.146", "O -0.709 1.610 -2.404", "H -1.415 0.380 2.388", "H 0.692 -0.006 -0.378", "H 0.964 -1.765 3.890", "H 3.022 -0.409 3.353", "H 2.495 -2.499 2.035", "H -2.611 -1.950 0.149", "H -1.342 -3.840 0.996", "H -1.938 -2.026 2.474", "H 0.457 -2.431 -0.340", "H 0.594 4.025 -0.636", "H 1.904 3.361 -1.424", "H 1.297 2.607 -0.033", "H 0.397 2.569 -1.494", "H -2.951 0.155 -0.583", "H -2.057 1.009 0.337", "H 0.211 -1.199 -3.860", "H 0.782 -1.379 -2.441", "H -1.411 1.368 -1.753", "H -0.263 0.763 -2.637"], "the products' complex": ["O -1.696 -0.727 0.305", "Ge -1.130 -0.543 2.041", "Ge 0.725 0.949 2.565", "Ge 0.103 -2.321 -2.910", "F 0.059 -2.094 1.725", "F -2.396 0.944 2.178", "N 1.702 0.855 -1.206", "O -1.905 3.189 0.828", "O 2.126 -1.569 0.151", "O -1.011 1.459 -1.183", "H -1.252 -1.494 -0.093", "H -1.947 -1.368 3.047", "H 0.914 1.976 1.435", "H 2.037 0.169 2.762", "H 0.394 1.711 3.864", "H 1.612 -2.603 -2.800", "H -0.604 -2.854 -1.651", "H -0.464 -3.034 -4.151", "H -0.131 -0.807 -3.033", "H 1.833 -0.054 -0.695", "H 2.265 1.582 -0.755", "H 0.686 1.136 -1.193", "H 2.014 0.745 -2.176", "H -2.138 2.395 1.369", "H -2.752 3.615 0.627", "H 1.360 -1.806 0.731", "H 2.177 -2.280 -0.505", "H -1.304 0.646 -0.701", "H -1.279 2.185 -0.575"], "intermediate 1": ["O 0.434 1.348 1.350", "Ge 1.499 0.471 -0.521", "Ge 2.679 2.595 -0.648", "Ge -0.669 0.242 -1.619", "F -0.666 -0.776 2.293", "F 2.483 -0.459 -1.919", "N -0.379 -2.846 0.706", "O 1.434 -2.914 -1.528", "O -1.957 2.682 0.937", "O -2.991 0.326 1.904", "H 0.027 0.534 1.772", "H 1.934 -0.554 0.536", "H 3.478 2.693 -1.963", "H 1.656 3.747 -0.599", "H 3.650 2.750 0.539", "H -1.267 1.639 -1.885", "H -1.668 -0.558 -0.764", "H -0.489 -0.474 -2.974", "H -0.339 1.931 1.152", "H -0.444 -1.976 1.320", "H -0.105 -3.650 1.280", "H 0.306 -2.742 -0.075", "H -1.302 -3.037 0.303", "H 0.917 -3.158 -2.311", "H 1.862 -2.059 -1.765", "H -2.423 1.861 1.238", "H -2.098 2.709 -0.022", "H -3.436 -0.178 1.206", "H -2.126 -0.149 2.056"]}, "run_times": ["search by a learned potential (OrbMol-v2) plus a model of solvation (29 atoms): 1,113 s on 32 vCPUs (Intel Xeon).", "convergence of saddles, with the descents to their ends, by B3LYP-D4 in C-PCM water, in PySCF, 14 runs (29 atoms): 130 to 3,762 s each on 16 vCPUs (AMD EPYC, Intel Xeon).", "relaxation of the lowest candidates by B3LYP-D4 in C-PCM water, in PySCF, 3 runs (29 atoms): 464 to 944 s each on 16 vCPUs (AMD EPYC, Intel Xeon).", "vibrations by B3LYP-D4 in C-PCM water, in PySCF, 4 runs (29 atoms): 892 to 1,185 s each on 32 vCPUs (AMD EPYC, Intel Xeon).", "def2-TZVPD single points in PySCF, in four functionals in SMD water, and in ωB97M-V also in C-PCM and a vacuum, 5 runs (29 atoms): 717 to 936 s each on 8 vCPUs (AMD EPYC, Intel Xeon).", "search by a learned potential (OrbMol-v2) plus a model of solvation, 2 runs (12 to 17 atoms): 18 to 483 s each on 16 vCPUs (AMD EPYC).", "relaxation of the lowest candidates by B3LYP-D4 in C-PCM water, in PySCF, 5 runs (2 to 17 atoms): 12 to 150 s each on 4 vCPUs (AMD EPYC).", "vibrations by B3LYP-D4 in C-PCM water, in PySCF, 2 runs (12 to 17 atoms): 161 to 214 s each on 16 vCPUs (AMD EPYC).", "search by a learned potential (OrbMol-v2) plus a model of solvation, 3 runs (2 to 9 atoms): 11 to 45 s each on 4 vCPUs (AMD EPYC).", "vibrations by B3LYP-D4 in C-PCM water, in PySCF, 3 runs (2 to 9 atoms): 7 to 172 s each on 4 vCPUs (AMD EPYC).", "def2-TZVPD single points in PySCF, in four functionals in SMD water, and in ωB97M-V also in C-PCM and a vacuum, 5 runs (2 to 17 atoms): 11 to 171 s each on 4 vCPUs (AMD EPYC)."]}